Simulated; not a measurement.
{"formula": "Mg2GaSn3", "space_group": "P4/mmm", "property": "relaxed structure and formation energy", "method": {"name": "r²SCAN", "program": "dft", "known_error": "On alloys and other crystals with few anions or none in our tests, it missed measured formation enthalpies by 0.05 eV per atom and volumes by 1.5% on average. Its competing phases and elements may have used any of our builds. Put on one zero, their energies agreed within 0.13 meV per atom in nine of ten, but about one magnetic run in fifty ended in another state."}, "notes": ["A learned potential took the relaxation's first steps, and DFT finished it. No distortion of lower symmetry was looked for, except any that an order of spins or orbitals brings, so the crystal may be unstable against one.", "The values with spin–orbit coupling rest on a further run, with no atom moved. All the others leave it out.", "The hull is built from a list of measured and predicted phases of these elements, in the same method. Most of those were relaxed by a learned potential and then loosely by DFT, which in a few left the potential's cell as it was.", "The states at the Fermi level are averaged over about 0.1 eV.", "A label such as Sn1 counts that element's sites, in the structure's order.", "The formation energy is relative to hcp Mg, α-Ga and grey Sn.", "Our list of phases has no other structure of this formula, so none was compared.", "r²SCAN puts grey tin, the reference for Sn, about 0.1 eV per atom too far below white tin, the metal (against the real difference in Mehl et al., arXiv:2010.07168). So a metal's formation energy can be about 0.1 eV too high for each Sn atom, as our fit to measured intermetallics also finds, with a wide scatter. That changes its energy above the hull only where elemental Sn is a competing phase."], "caution": "Some of these results are doubtful; see the notes after them.", "structure": {"cell": {"a": 3.822, "c": 9.612}, "sites": [["Mg", "2g", 0, 0, 0.3252], ["Ga", "1a", 0, 0, 0], ["Sn", "1d", 0.5, 0.5, 0.5], ["Sn", "2h", 0.5, 0.5, 0.1599]], "relaxed_in": "r²SCAN", "before_relaxation": {"source": "a calculated one from the Alexandria database", "space_group": "P4/mmm", "cell": {"a": 3.74, "c": 10.266}, "sites": [["Mg", "2g", 0, 0, 0.3349], ["Ga", "1a", 0, 0, 0], ["Sn", "1d", 0.5, 0.5, 0.5], ["Sn", "2h", 0.5, 0.5, 0.1644]]}}, "values": {"formation_energy_eV_per_atom": 0.042, "energy_above_hull_meV_per_atom": 178, "cohesive_energy_eV_per_atom": 2.63, "band_gap_eV": 0.0, "states_at_fermi_level_per_eV_per_atom": 0.43, "unenhanced_sommerfeld_coefficient_mJ_per_K2_per_mol_of_atoms": 1.02, "density_g_per_cm3": 5.61, "volume_Å3_per_atom": 23.4, "magnetic_order": "none", "formation_energy_with_spin_orbit_eV_per_atom": 0.044, "band_gap_with_spin_orbit_eV": 0.0, "states_at_fermi_level_with_spin_orbit_per_eV_per_atom": 0.44, "dimensions_of_bonding": 3, "is_polar": false, "nearest_neighbours_Å": {"Sn–Sn": 3.07, "Ga–Sn": 3.11, "Mg–Ga": 3.13, "Mg–Sn": 3.14}, "neighbours": {"Mg": "1 Ga at 3.13 Å, 8 Sn (4 at 3.14 and 4 at 3.18 Å) and 1 Mg at 3.36 Å", "Ga": "8 Sn at 3.11 Å and 2 Mg at 3.13 Å", "Sn1": "8 Mg at 3.18 Å and 2 Sn at 3.27 Å", "Sn2": "2 Sn at 3.07 and 3.27 Å, 4 Ga at 3.11 Å and 4 Mg at 3.14 Å"}, "shortest_distances_of_other_pairs_Å": {"Ga–Ga": 3.82}, "lowest_mixture_of_other_formulas": [{"formula": "Mg2Sn", "space_group": "Fm-3m", "share_of_atoms": 0.4, "formation_energy_eV_per_atom": -0.26, "structure_is_from": "the Materials Project"}, {"formula": "Sn", "share_of_atoms": 0.367}, {"formula": "Mg2Ga5", "space_group": "I4/mmm", "share_of_atoms": 0.233, "formation_energy_eV_per_atom": -0.137, "structure_is_from": "the Materials Project"}], "energy_above_that_mixture_meV_per_atom": 178}, "notes_on_the_results": {"notes": ["In a separate calculation of its elastic constants at 0 K, a strain lowered the structure's energy, so it came out mechanically unstable. These values are for it undistorted.", "No moments survive from a start with parallel spins."]}, "run_times": {"relaxation_and_ground_state": ["The learned potential PET-MAD, first guess at the structure, which DFT may not use (6 atoms): 11 s on 4 vCPUs (AMD EPYC).", "r²SCAN single point, 3 runs (6 atoms): from 9 s (256 k-points, light settings) to 15 s (256 k-points, spin-polarised, light settings) on 4 vCPUs (Intel Xeon), summing to 34 s.", "r²SCAN relaxation (6 atoms, 294 k-points, 9 steps): 25 s on 4 vCPUs (Intel Xeon).", "r²SCAN relaxation (6 atoms, 648 k-points, 5 steps): 13 s on 16 vCPUs (Intel Xeon).", "r²SCAN single point with band energies (6 atoms, 300 k-points, bands at 160 k-points): 14 s on 4 vCPUs (Intel Xeon).", "r²SCAN single point with density of states (6 atoms, 128 k-points, 1,024-point k-mesh for the density of states): 15 s on 4 vCPUs (Intel Xeon).", "r²SCAN+SOC single point with density of states (6 atoms, 128 k-points, 1,024-point k-mesh for the density of states): 14 s on 16 vCPUs (Intel Xeon).", "Together these used 14 vCPU-minutes."]}}